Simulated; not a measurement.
{"formula": "MgBe2F6", "space_group": "C2/c", "property": "electric field gradients and quadrupole couplings", "method": {"name": "r²SCAN", "program": "dft", "known_error": "In our tests on 74 crystals, 83 quadrupole couplings of various elements lay typically 10% from the measured ones, and within 25% four times in five, though small ones can be far off."}, "notes": ["The gradients are for atoms at rest. Vzz is the tensor's principal value of largest size. A coupling is the size of eQVzz/h, for the isotope's tabulated quadrupole moment Q (Stone, IAEA, INDC(NDS)-0833, 2021). A site's number counts its element's sites in the structure's order.", "The remaining notes are on the crystal's structure and ground state.", "The gap of a halide in r²SCAN is typically 25 to 35% too narrow, by our tests."], "caution": "Some of these results are doubtful; see the notes after them.", "values": {"sites": {"Mg": {"Vzz_1e21_V_per_m2": 0.54, "asymmetry": 0.87, "Vzz_axis": "at 86° to its shortest bond (to F)", "isotope": "25Mg", "quadrupole_coupling_size_MHz": 2.6, "highest_NQR_line_MHz": 0.704}, "Be": {"Vzz_1e21_V_per_m2": 0.22, "asymmetry": 0.84, "isotope": "9Be", "quadrupole_coupling_size_MHz": 0.277, "highest_NQR_line_MHz": 0.154}, "F1": {"Vzz_1e21_V_per_m2": 5.92, "asymmetry": 0.97}, "F2": {"Vzz_1e21_V_per_m2": 7.98, "asymmetry": 0.16}, "F3": {"Vzz_1e21_V_per_m2": 10.4, "asymmetry": 0.18}}}, "structure": {"cell": {"a": 9.374, "b": 8.615, "c": 5.141, "beta": 109.32}, "sites": [["Mg", "4e", 0, 0.1052, 0.25], ["Be", "8f", 0.1987, 0.416, 0.2363], ["F", "8f", 0.1211, 0.0698, 0.6479], ["F", "8f", 0.145, 0.2489, 0.2015], ["F", "8f", 0.1447, 0.4965, 0.4582]], "relaxed_in": "r²SCAN", "starting_structure": "a calculated one from the Alexandria database"}, "ground_state": {"method": "r²SCAN", "program": "dft", "energy_above_hull_meV_per_atom": 12, "magnetic_order": "none"}, "notes_on_the_results": {"notes": ["Where the asymmetry is near 1, Vzz's sign and axis say little."]}, "run_times": {"this_property": ["r²SCAN single point with electric field gradients (18 atoms, 196 k-points): 6 s on 16 vCPUs (Intel Xeon)."]}}